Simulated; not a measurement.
{"material": "amorphous SiO₂/largely crystalline HfO₂ with an oxide layer of 50% Ag and 50% V", "family": "dipole layers between amorphous silica and largely crystalline hafnia", "design": {"dopant": "Ag", "codopant": "V", "share": 50}, "added_cations_1e14_per_cm2": {"Ag": 3.63, "V": 3.63}, "method": "Learned potentials made this structure. NEP89 quenched the two films, and PET-MAD relaxed them, and then, with every mass set to 25 u, melted the middle of the stack at 5000 K, held it at 3200 K for 4.5 ps, cooled it to 1400 K in 9 ps and then to 100 K, and relaxed it. r²SCAN at 500 eV (PAW, Γ point, dipole correction) then relaxed it for up to 12 steps, towards 0.12 eV/Å. Atoms tagged 0 stayed where the potentials put them, and those tagged 2 moved as one body. The undoped stacks' and crystalline oxides' values were calculated beforehand in the DFT code, with the same PAW files. A threshold shift is the vacuum step of a blank, which is the same stack with a layer of HfO₂, less this stack's.", "check_against_measurements": "This method missed its check: for six elements, differences between mean shifts were 0.32 V off, where 0.25 was allowed and predicting no change gives 0.44. That supports a large change's direction, and not its size. The other quantities are unchecked. No measured shift was compared for Ag. No measured shift was compared for V.", "limits": "There is no silicon channel, gate metal or fixed charge, and the layer was put at the interface by hand. The potentials have no explicit long-range electrostatics. PET-MAD's energies favour large dipoles more than r²SCAN's do, so it probably exaggerates differences between layers. The slab's free faces can set its gap. The melt's height is fixed by an assumed volume for each oxide, which the added thickness mostly repeats.", "note": "This is one small glass. Its step scatters from glass to glass by 0.6 to 1.2 V, depending on the layer, so only the mean of many is a prediction. A state's shares are as the DFT code divides it among the atoms, and another division would give other shares.", "zero_of_the_shifts": "The blank only adds HfO₂ to HfO₂, which should shift nothing, yet its vacuum step lies 0.26 ± 0.05 V from that of the stack with no layer, for an unknown cause. So the zero of these shifts is unsure by about that much, and those from the blank were mostly more negative than the measured ones.", "threshold_shift_of_all_cells_V": {"mean": -0.588, "standard_error": 0.077, "cells": 123, "mean_from_the_stack_with_no_layer": -0.32}, "r2SCAN": {"vacuum_step_hafnia_less_silica_eV": -0.993, "slab_gap_eV": 1.47, "highest_filled_state_shares": {"Si": 0.02, "O": 0.41, "Hf": 0.0, "V": 0.02, "Ag": 0.55}, "lowest_empty_state_shares": {"Si": 0.01, "O": 0.28, "Hf": 0.02, "V": 0.67, "Ag": 0.03}, "threshold_shift_V": -0.515, "largest_force_left_eV_per_angstrom": 0.114, "dopants": {"Ag": {"effective_coordination_number": 3.97, "oxygen_bond_angstrom": 2.343, "share_of_its_oxygens_on_Si": 0.28, "share_of_its_oxygens_on_Hf": 0.72}, "V": {"effective_coordination_number": 3.92, "oxygen_bond_angstrom": 1.707, "share_of_its_oxygens_on_Si": 0.25, "share_of_its_oxygens_on_Hf": 0.69}}, "Si_O_Si_bridges": 44, "oxygens_on_one_Si": 8, "O_O_bonds": 0}, "structure_from_the_learned_potentials": {"cell_angstrom": [10.5, 10.5, 29.0], "elements": "Si O O O O O O Si O Si O O Si O Si Si O O O O O O O Si O Si Si Si O Si O O Si O Si O O O Si Si O O O O O O Si Si O O O O O O Si Si O O O O O Si Si O O O O Si O Si O Si O Hf Hf O Hf Hf Hf O O Hf Hf O O Hf Hf O Hf O O O O O O O Hf O Hf Hf O O O Hf O O O O O O Hf O O Hf O O O Hf O O O Hf O O O Hf O Hf O O O O O O O Hf Hf O Hf Hf O O O O O O V O V O Ag O Ag Ag O O O O V Ag O O V O", "tags": "00010101010100010110011010101001110000010110100111100011001011001011111012222121222122121121212221111221221122111111122222211221112121211221211111111111111111111111", "positions_angstrom": [[4.192, 7.309, 6.14], [10.113, 2.678, 6.816], [5.676, 0.878, 5.018], [8.0, 0.993, 16.207], [7.445, 2.252, 6.524], [3.878, 8.376, 12.424], [2.158, 2.069, 6.294], [5.3, 8.255, 11.67], [2.629, 6.923, 5.912], [2.216, 4.304, 13.583], [1.363, 6.406, 8.241], [5.957, 6.752, 11.828], [7.486, 5.762, 8.474], [6.693, 7.176, 8.361], [5.198, 10.013, 5.837], [8.347, 0.314, 9.683], [8.448, 8.192, 6.274], [7.278, 5.24, 10.021], [1.622, 7.816, 13.489], [10.499, 6.681, 5.873], [5.989, 3.708, 5.15], [3.188, 2.879, 10.465], [0.623, 8.778, 9.436], [3.377, 1.341, 7.09], [1.542, 9.648, 11.706], [1.363, 6.176, 6.613], [0.617, 10.083, 10.455], [5.959, 2.256, 5.9], [6.158, 9.494, 12.214], [1.162, 3.162, 6.976], [6.44, 9.789, 6.858], [5.67, 3.686, 14.382], [1.017, 7.156, 9.658], [9.533, 10.401, 10.752], [8.837, 1.728, 7.121], [5.156, 6.067, 5.781], [8.263, 9.516, 8.676], [6.666, 4.734, 7.52], [5.213, 7.354, 8.978], [4.82, 4.907, 14.992], [4.788, 8.552, 5.234], [4.895, 1.44, 11.819], [4.796, 5.941, 9.675], [4.737, 2.256, 7.0], [7.156, 0.784, 10.672], [1.644, 3.34, 8.532], [6.424, 5.077, 5.926], [6.286, 0.61, 12.055], [9.299, 4.271, 12.075], [6.236, 9.399, 15.007], [1.311, 5.067, 12.458], [8.926, 6.031, 7.791], [8.643, 1.626, 8.728], [3.774, 10.405, 6.506], [4.16, 2.88, 11.752], [10.3, 5.501, 11.941], [4.245, 7.67, 7.738], [7.83, 5.786, 5.426], [5.124, 8.528, 10.071], [1.404, 4.589, 6.29], [2.221, 7.291, 10.767], [2.318, 8.252, 12.088], [8.938, 6.659, 6.28], [8.978, 0.225, 6.508], [9.72, 6.72, 12.92], [2.813, 1.052, 8.587], [10.428, 6.227, 10.46], [2.14, 2.152, 9.524], [1.02, 1.18, 10.214], [5.839, 5.441, 10.827], [5.245, 4.103, 11.52], [8.029, 9.513, 7.066], [2.62, 2.162, 17.097], [9.672, 1.503, 23.555], [4.424, 9.336, 22.454], [0.925, 7.897, 23.979], [6.172, 1.501, 23.556], [9.773, 10.484, 16.087], [9.672, 6.752, 23.554], [4.181, 9.576, 20.327], [2.674, 8.22, 22.162], [7.921, 9.339, 22.458], [2.673, 6.749, 23.551], [8.479, 1.623, 19.043], [0.919, 5.456, 23.921], [0.923, 4.086, 22.453], [9.702, 5.391, 19.847], [7.918, 5.459, 23.928], [2.68, 0.421, 19.909], [0.9, 1.429, 19.343], [7.924, 2.651, 23.982], [9.682, 9.001, 14.762], [6.173, 2.972, 22.166], [0.715, 6.616, 19.717], [7.924, 7.9, 23.982], [4.422, 7.897, 23.98], [7.921, 4.089, 22.456], [4.571, 7.985, 16.572], [9.74, 0.141, 19.803], [6.419, 5.496, 19.825], [3.078, 3.071, 12.948], [2.673, 2.969, 22.161], [4.42, 2.648, 23.98], [4.516, 8.605, 18.586], [7.918, 0.21, 23.93], [9.661, 0.25, 21.971], [4.537, 4.628, 20.027], [7.357, 7.538, 16.649], [0.925, 2.648, 23.979], [2.668, 0.245, 21.969], [2.46, 5.704, 19.829], [8.177, 9.407, 20.284], [3.308, 7.13, 18.926], [4.49, 3.432, 18.117], [6.208, 9.697, 18.072], [8.7, 3.657, 15.615], [9.678, 4.117, 18.188], [0.923, 9.336, 22.454], [9.671, 8.224, 22.166], [6.168, 0.249, 21.97], [0.919, 0.207, 23.923], [4.422, 4.087, 22.453], [2.669, 5.495, 21.969], [7.958, 4.355, 20.452], [5.667, 6.354, 14.749], [6.173, 6.749, 23.555], [6.167, 5.498, 21.968], [7.67, 8.474, 18.552], [9.893, 1.492, 14.293], [0.948, 9.662, 20.352], [4.423, 0.206, 23.926], [3.07, 10.111, 17.981], [6.174, 8.222, 22.167], [3.896, 1.932, 19.451], [9.66, 5.499, 21.969], [6.155, 0.917, 15.321], [7.856, 2.72, 17.555], [9.672, 2.973, 22.166], [2.673, 1.5, 23.553], [0.962, 3.131, 18.377], [4.422, 5.455, 23.924], [5.886, 2.124, 17.026], [8.273, 6.555, 19.082], [0.871, 4.065, 20.284], [5.991, 7.411, 19.326], [2.528, 4.354, 18.318], [10.16, 2.846, 15.21], [3.345, 5.221, 14.26], [0.03, 7.579, 14.215], [9.436, 9.656, 17.903], [7.475, 4.07, 13.271], [4.493, 4.654, 16.541], [6.151, 1.001, 19.752], [9.691, 2.113, 11.94], [6.515, 4.125, 18.32], [1.336, 10.487, 15.885], [1.091, 3.72, 14.659], [0.174, 6.586, 15.475], [5.953, 7.833, 15.677], [8.783, 5.807, 16.528], [10.414, 2.053, 16.76], [6.868, 1.181, 13.444], [2.799, 0.576, 16.52], [4.099, 0.57, 15.439]]}, "structure_after_r2SCAN": {"cell_angstrom": [10.5, 10.5, 29.0], "elements": "Si O O O O O O Si O Si O O Si O Si Si O O O O O O O Si O Si Si Si O Si O O Si O Si O O O Si Si O O O O O O Si Si O O O O O O Si Si O O O O O Si Si O O O O Si O Si O Si O Hf Hf O Hf Hf Hf O O Hf Hf O O Hf Hf O Hf O O O O O O O Hf O Hf Hf O O O Hf O O O O O O Hf O O Hf O O O Hf O O O Hf O O O Hf O Hf O O O O O O O Hf Hf O Hf Hf O O O O O O V O V O Ag O Ag Ag O O O O V Ag O O V O", "tags": "00010101010100010110011010101001110000010110100111100011001011001011111012222121222122121121212221111221221122111111122222211221112121211221211111111111111111111111", "positions_angstrom": [[4.192, 7.309, 6.14], [10.113, 2.678, 6.816], [5.676, 0.878, 5.018], [8.731, 1.018, 16.075], [7.445, 2.252, 6.524], [4.028, 8.541, 12.37], [2.158, 2.069, 6.294], [5.436, 8.28, 11.628], [2.629, 6.923, 5.912], [2.616, 4.439, 13.533], [1.363, 6.406, 8.241], [5.978, 6.734, 11.776], [7.486, 5.762, 8.474], [6.693, 7.176, 8.361], [5.198, 10.013, 5.837], [8.393, 0.309, 9.689], [8.448, 8.192, 6.274], [7.32, 5.236, 10.011], [1.842, 7.79, 13.328], [10.499, 6.681, 5.873], [5.989, 3.708, 5.15], [3.228, 2.721, 10.544], [0.697, 8.811, 9.387], [3.377, 1.341, 7.09], [1.643, 9.707, 11.636], [1.363, 6.176, 6.613], [0.664, 10.11, 10.414], [5.959, 2.256, 5.9], [6.387, 9.442, 12.162], [1.162, 3.162, 6.976], [6.44, 9.789, 6.858], [6.034, 3.756, 13.932], [1.139, 7.22, 9.642], [9.577, 10.334, 10.733], [8.837, 1.728, 7.121], [5.156, 6.067, 5.781], [8.263, 9.516, 8.676], [6.666, 4.734, 7.52], [5.213, 7.354, 8.978], [5.313, 4.936, 14.705], [4.788, 8.552, 5.234], [5.083, 1.394, 11.932], [4.812, 5.934, 9.648], [4.737, 2.256, 7.0], [7.281, 0.838, 10.739], [1.644, 3.34, 8.532], [6.424, 5.077, 5.926], [6.476, 0.569, 12.155], [9.726, 4.159, 11.962], [6.942, 9.137, 14.752], [1.689, 5.122, 12.382], [8.926, 6.031, 7.791], [8.643, 1.626, 8.728], [3.774, 10.405, 6.506], [4.309, 2.801, 11.761], [10.623, 5.464, 11.975], [4.245, 7.67, 7.738], [7.83, 5.786, 5.426], [5.196, 8.553, 10.039], [1.404, 4.589, 6.29], [2.44, 7.411, 10.628], [2.499, 8.352, 11.96], [8.938, 6.659, 6.28], [8.978, 0.225, 6.508], [10.007, 6.475, 13.152], [2.813, 1.052, 8.587], [10.628, 6.339, 10.576], [2.15, 2.151, 9.535], [0.982, 1.202, 10.149], [5.865, 5.418, 10.783], [5.302, 4.035, 11.355], [8.029, 9.513, 7.066], [3.252, 2.191, 16.815], [10.429, 1.6, 23.316], [5.181, 9.434, 22.215], [1.682, 7.995, 23.739], [6.93, 1.599, 23.316], [10.488, 10.537, 15.879], [10.429, 6.85, 23.315], [4.973, 9.712, 20.065], [3.431, 8.317, 21.922], [8.679, 9.437, 22.218], [3.43, 6.846, 23.312], [9.19, 1.69, 18.869], [1.676, 5.554, 23.681], [1.68, 4.183, 22.213], [10.453, 5.486, 19.608], [8.675, 5.556, 23.688], [3.392, 0.498, 19.686], [1.607, 1.509, 19.121], [8.681, 2.749, 23.742], [10.074, 9.067, 14.612], [6.93, 3.069, 21.927], [1.476, 6.69, 19.469], [8.681, 7.998, 23.742], [5.179, 7.995, 23.741], [8.678, 4.186, 22.216], [5.192, 7.897, 16.398], [10.474, 0.211, 19.576], [7.168, 5.633, 19.591], [3.323, 3.076, 13.016], [3.43, 3.067, 21.921], [5.178, 2.746, 23.74], [5.229, 8.691, 18.331], [8.675, 0.307, 23.691], [10.418, 0.347, 21.731], [5.296, 4.723, 19.801], [8.0, 7.396, 16.515], [1.682, 2.745, 23.74], [3.425, 0.342, 21.73], [3.201, 5.768, 19.604], [8.869, 9.498, 20.028], [4.094, 7.235, 18.812], [5.226, 3.528, 17.912], [6.94, 9.764, 17.474], [9.207, 3.633, 15.474], [10.422, 4.192, 17.968], [1.68, 9.433, 22.214], [10.428, 8.321, 21.927], [6.925, 0.346, 21.73], [1.676, 0.304, 23.683], [5.18, 4.184, 22.214], [3.426, 5.592, 21.729], [8.689, 4.471, 20.202], [6.262, 6.308, 14.507], [6.93, 6.847, 23.315], [6.924, 5.596, 21.729], [8.411, 8.557, 18.281], [10.586, 1.566, 14.122], [1.692, 9.74, 20.119], [5.18, 0.304, 23.686], [3.725, 10.149, 17.777], [6.931, 8.32, 21.927], [4.552, 2.033, 19.192], [10.417, 5.596, 21.73], [6.842, 0.535, 15.53], [8.525, 2.774, 17.386], [10.429, 3.071, 21.927], [3.43, 1.597, 23.313], [1.699, 3.208, 18.148], [5.179, 5.553, 23.685], [6.572, 2.104, 16.961], [9.034, 6.697, 18.897], [1.617, 4.147, 20.052], [6.75, 7.594, 19.106], [3.266, 4.431, 18.085], [10.721, 2.914, 15.093], [3.811, 5.357, 14.094], [0.374, 7.569, 14.226], [10.168, 9.71, 17.695], [7.858, 4.108, 13.015], [5.144, 4.617, 16.266], [6.859, 1.13, 19.55], [9.424, 1.925, 12.14], [7.233, 4.274, 18.063], [2.006, 10.48, 15.615], [1.535, 4.009, 14.717], [0.777, 6.835, 15.605], [6.596, 7.677, 15.529], [9.436, 5.741, 16.325], [11.075, 2.103, 16.593], [7.177, 1.017, 13.539], [3.438, 0.588, 16.309], [4.779, 0.458, 15.313]]}, "run_times": ["melt and quench of 2 cells with the learned potential PET-MAD, 64 runs (164 atoms): 2,254 to 5,257 s each on 4 vCPUs (AMD EPYC, Intel Xeon).", "r²SCAN relaxation, 126 runs (164 atoms): 85 to 1,202 s each on 16 vCPUs (AMD EPYC, Intel Xeon).", "HSE06 single point, 4 runs (164 atoms): 884 to 1,703 s each on 16 vCPUs (Intel Xeon)."]}